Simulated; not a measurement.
{"formula": "BiFeO3", "space_group": "R3c", "property": "band gap", "method": {"name": "HSE06, without phonons or spin–orbit coupling, but for the values that name the coupling", "program": "dft", "known_error": "In our tests on 44 magnetic insulators of 3d metals, HSE06 missed the measured gap, mostly an edge of absorption, by 0.7 eV on average, and was usually too wide."}, "notes": ["HSE06's band edges were sought on its k-mesh, at points where the ground state's bands lie at or near their edges, and where its own levels pointed to a narrower gap. So a place that symmetry doesn't fix is usually taken from those bands, and is only rough.", "Excitations within a partly filled d shell can absorb light far below this gap.", "That is with the moments along c, and is only an estimate, since a magnet's band edges may be other states in the two methods.", "Coordinates of k are in the reciprocal axes of the conventional cell.", "The remaining notes are on the crystal's structure and ground state.", "r²SCAN+U can choose the wrong magnetic order, or give one to a crystal that really has none."], "structure": {"cell": {"a": 5.586, "c": 13.906}, "sites": [["Bi", "6a", 0, 0, 0], ["Fe", "6a", 0, 0, 0.2207], ["O", "18b", 0.1094, 0.352, 0.2854]], "relaxed_in": "r²SCAN+U (U = 2.5 eV on Fe)", "starting_structure": "a measured one from the Crystallography Open Database"}, "values": {"band_gap_eV": 3.43, "gap_type": "indirect", "valence_top_at": "near k = (0.15, 0.17, 0.8)", "conduction_bottom_at": "zone-boundary point k = (0, 0, 1.5)", "least_direct_gap_eV": 3.47, "least_direct_gap_at": "zone-boundary point k = (0, 0, 1.5)", "band_gap_with_spin_orbit_eV": 3.35, "sizes_of_the_largest_moments_within_atomic_spheres_μB": {"Fe": 3.95}}, "measured": ["Measured: ordered moment 3.9 μB (for Fe, give or take 0.2, including the spin that spreads onto neighbouring oxygen, at 5 K, by inelastic neutron scattering, on a single crystal).", "Measured: ordered moment 4.11 μB (rhombohedrally distorted perovskite, single crystal, for Fe).", "Measured: ordered moment 3.75 μB (R3c, for Fe)."], "ground_state": {"method": "r²SCAN+U", "program": "dft", "energy_above_hull_meV_per_atom": 4, "band_gap_eV": 2.58, "band_gap_with_spin_orbit_eV": 2.5, "magnetic_order": "antiferromagnetic"}, "notes_on_the_results": {"notes": ["The gap with spin–orbit coupling is HSE06's, less the 0.08 eV that the coupling takes from the gap in r²SCAN+U on this structure."]}, "run_times": {"this_property": ["HSE06 single point with band energies (10 atoms, 4×4×4 k-mesh, bands at 4 k-points, spin-polarised): 47 s on 16 vCPUs (AMD EPYC 9R45)."]}}